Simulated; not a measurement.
{"formula": "CaIn2As2", "space_group": "P6_3/mmc", "property": "electric field gradients and quadrupole couplings", "method": {"name": "r²SCAN+rVV10", "program": "dft", "known_error": "In our tests on 74 crystals, 83 quadrupole couplings of various elements lay typically 10% from the measured ones, and within 25% four times in five, though small ones can be far off."}, "notes": ["The gradients are for atoms at rest. Vzz is the tensor's principal value of largest size. A coupling is the size of eQVzz/h, for the isotope's tabulated quadrupole moment Q (Stone, IAEA, INDC(NDS)-0833, 2021).", "Spin–orbit coupling is left out, which can move the gradients at and beside In. In our tests it moved some heavy elements' by next to nothing, and Bi's in Bi₂Se₃ by over half."], "caution": "The crystal's structure or ground state is in some doubt; see the notes after the results.", "values": {"sites": {"Ca": {"Vzz_1e21_V_per_m2": 0.46, "asymmetry": 0.0, "isotope": "43Ca", "quadrupole_coupling_size_MHz": 0.458, "highest_NQR_line_MHz": 0.098}, "In": {"Vzz_1e21_V_per_m2": -10.4, "asymmetry": 0.0, "isotope": "115In", "quadrupole_coupling_size_MHz": 193, "highest_NQR_line_MHz": 32.2}, "As": {"Vzz_1e21_V_per_m2": -4.99, "asymmetry": 0.0, "Vzz_axis": "along c", "isotope": "75As", "quadrupole_coupling_size_MHz": 37.5, "highest_NQR_line_MHz": 18.8}}}, "structure": {"cell": {"a": 4.154, "c": 17.7}, "sites": [["Ca", "2a", 0, 0, 0], ["In", "4f", "1/3", "2/3", 0.1714], ["As", "4f", "1/3", "2/3", 0.6024]], "relaxed_in": "r²SCAN+rVV10", "starting_structure": "a calculated one, made by putting other elements into a structure from the Materials Project or the Crystallography Open Database and relaxing it with the learned potential PET-OMat"}, "ground_state": {"method": "r²SCAN+rVV10", "program": "dft", "energy_above_hull_meV_per_atom": 0, "magnetic_order": "none"}, "notes_on_the_results": {"notes": ["By Löwdin's projections, As's p orbital along the axis of Vzz holds 1.40 electrons, and the two across it 1.28 each on average. These counts move charge from anions to cations, so they compare only between sites with like neighbours, and to about 0.03 electron. In our tests an imbalance of under 0.2 electron followed the gradient poorly.", "The remaining notes are on the crystal's structure and ground state.", "In r²SCAN+rVV10, a gap as narrow as this crystal's is often half the real one, or less."]}, "run_times": {"this_property": ["r²SCAN+rVV10 single point with electric field gradients (10 atoms, 243 k-points): 14 s on 4 vCPUs (AMD EPYC).", "r²SCAN+rVV10 single point (10 atoms, 243 k-points): 19 s on 4 vCPUs (AMD EPYC).", "Together these used 2.2 vCPU-minutes."]}}